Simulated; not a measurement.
{"step": "Hf(MeCp)2(NH)* + H* → Hf(MeCp)(NH)* + MeCpH*", "abbreviations": {"MeCpH": "1-methylcyclopentadiene, C6H8", "MeCp": "methylcyclopentadienyl, C6H7"}, "face": "HfN(100)", "about": "Part of a network of reactions for the thermal atomic layer deposition of HfN on itself. The slab was cut from the crystal at rev-vdW-DF2's lattice (a = 4.529 Å), and is 6.9 Å thick, with its lowest 50% of atoms held and Hf and N outermost. In rev-vdW-DF2 it had the lowest surface energy of 6 endings with the film's own formula, of 6 low-index faces that aren't polar, each in its smallest cell. In rev-vdW-DF2's tests of this slab with Cl, CO and an adatom, a finer k-mesh than the energies' moved an energy of adsorption by up to 0.02 eV (1.1%), a wider cell (where the site was the same) by 0.01 eV (0.6%), and more held layers by 0.07 eV (3.0%), where the percentages are of those energies' mean size. Its low work function can bring the program's warning of density in the vacuum, but 7.5 Å more vacuum moved the energies of NH₃, NH₂ and Br by at most 0.001 eV (0.1% of their binding). Vibrations are taken on a rigid slab, so by the reduced mass the stretch of a bond to one of its N, other than H's, can be a quarter or more too low.", "method": "Plane-wave PAW DFT in our DFT code. rev-vdW-DF2 made the structures and vibrations, from starts that learned potentials proposed, and r²SCAN+rVV10, optB88-vdW and RPBE are single points on those structures. optB88-vdW is close kin to rev-vdW-DF2, so their agreement shows little, and RPBE has no dispersion, so it binds large fragments too weakly. A star marks what is adsorbed. Each fragment is alone in its cell on a clean face, where a film that grows is crowded and rough. Energies are electronic, with no zero-point energy unless they say so. The slab is Hf60N60, with its lowest 60 atoms held, in a cell of 1.54 nm² by 27.5 Å, with a dipole correction. Its k-mesh is 2×2 shifted for structures and 3×3 shifted for energies, which are extrapolated from a Gaussian smearing of 0.2 eV. Each energy had a search for lower electronic states. rev-vdW-DF2's also tested for a magnet, and the other methods have spin only where it found one. Wavenumbers are with the slab held still, so by the reduced mass the stretch of a bond to one of its atoms is too low, by up to about half where that atom is much the lighter. Reactants and products are each at their lowest found, and apart, from runs that aren't among those timed here. Atoms count as bonded within 1.22 times the sum of their covalent radii plus 0.1 Å, and hollows of different stacking aren't told apart.", "search": "The learned potential PET-MAD began 64 scans, and refined the lowest. Another learned potential climbed from 32 copies of the lowest tops. A second search began from a low pose of Hf(MeCp)2(NH)* that DFT had relaxed. DFT tried 2 of the lowest paths, and a lower one may exist. Moves between sites and conformers are taken to be faster than the step. One calculator jumped between all these structures, which is the likely cause of any warning on its trajectory's energy.", "known_errors": ["Against 15 barriers of small molecules on Ru, Rh, Ir and NiAl, derived from measurements (three are those of functionals that match molecular beams, one of them RPBE), the mean absolute error was 0.41 eV (46% of the mean size) in rev-vdW-DF2, 0.50 (55%) in r²SCAN+rVV10, 0.35 (39%) in optB88-vdW and 0.16 (18%) in RPBE. On average rev-vdW-DF2 put the 7 from the gas 0.56 eV (77%) too low, the 5 splittings on the surface 0.29 eV (31%) too low and the 3 recombinations 0.28 eV (22%) too high. In rev-vdW-DF2, 29 differences between them of over 0.2 eV (0.87 on average) were 58% off, and 86% had the right sign. So rev-vdW-DF2 missed our pass mark (0.2 eV and 25%, with differences under 50% off and 85% right in sign). RPBE met it. Trends between faces are barely tested. No measured case had a halogen, a precursor or a large ligand, or was on Mo or a silicide.", "In all 26 whole reactions that were checked against tabulated enthalpies (of metal halides, carbonyls and RuO₄), all four methods put the way from the gaseous precursor to the film too far uphill, by a mean 1.6 to 1.9 eV a molecule (47% to 57% of the mean size). Their spread doesn't show this error, and how it's shared among the steps is unknown.", "A random 162 steps were searched again on PET-MAD alone, about three times as hard and from another seed. In rev-vdW-DF2 its top was over 0.1 eV lower (about 14% of a typical barrier) in 24, and that much higher in 11. Only 10 of the lower ones were converged saddles that lead to the products, and those were at most 0.5 eV lower.", "As a test of the program alone, VASP made r²SCAN+rVV10 single points on the same structures for 1099 steps of smaller fragments without spin. Its barriers differed from our DFT code's by a mean 0.004 eV (0.6% of their mean size), and by at most 0.03."], "outcome": "On the lowest proposed path DFT couldn't converge this step's saddle, so the barrier is only an estimate, which may be too high or too low. The top is no stationary point: DFT relaxed it with its reacting coordinates held where PET-MAD's path was highest, and with springs on any other bond within the adsorbate that was about to part. Its distances from the slab were held too, as a first relaxation slid away from that point or was otherwise unsound. ", "reaction_energy_eV": {"rev-vdW-DF2": 0.51, "r²SCAN+rVV10": 0.51, "optB88-vdW": 0.46, "RPBE": 0.2, "range": "0.31 eV, 74% of their mean size (0.05 eV without RPBE)", "signs": "agree"}, "in_rev-vdW-DF2": {"apart": {"Hf(MeCp)2(NH)*": "Hf to 4 Hf and 1 N; C to 1 Hf (×3); N to 1 Hf", "H*": "H to 1 Hf", "Hf(MeCp)(NH)*": "Hf to 4 Hf and 1 N; N to 1 Hf", "MeCpH*": "C to 1 Hf (×4); H to 1 Hf"}, "at_the_top": {"bonds_to_the_slab_Å": {"Hf1–N(s)": [2.19], "Hf1–Hf(s)": [3.04, 3.07, 3.41, 3.44], "C7–Hf(s)": [2.77], "C15–Hf(s)": [2.75], "C26–Hf(s)": [2.57], "N28–Hf(s)": [2.07], "H30–Hf(s)": [1.97]}, "own_bonds_Å": {"Hf1–C6": 2.49, "C2–C6": 1.49, "Hf1–C7": 2.39, "C6–C7": 1.45, "Hf1–C9": 2.48, "C7–C9": 1.45, "Hf1–C11": 2.54, "C9–C11": 1.41, "Hf1–C13": 2.54, "C6–C13": 1.41, "C11–C13": 1.43, "C15–C19": 1.5, "C19–C20": 1.4, "C20–C22": 1.42, "Hf1–C24": 2.83, "C22–C24": 1.44, "C19–C26": 1.43, "C24–C26": 1.43, "Hf1–N28": 1.99}, "bader_charge_e": -1.26, "bader_charges_e": {"Hf1": 1.77, "C2": 0.04, "C6": -0.1, "C7": -0.32, "C9": -0.18, "C11": -0.15, "C13": -0.14, "C15": -0.07, "C19": -0.07, "C20": -0.02, "C22": -0.1, "C24": -0.25, "C26": -0.23, "N28": -1.39}, "work_function_eV": {"clean": 2.87, "with_it": 2.95}, "d_band_centre_of_the_bonded_atoms_when_clean_eV": 1.44, "largest_move_of_a_slab_atom_Å": 0.28, "wavenumbers_cm-1": "14 44 56 61 69 80 92 112 128 141 145 159 168 189 198 220 261 270 290 325 331 344 435 476 514 558 576 590 598 602 613 621 627 640 685 711 717 720 776 800 804 826 840 858 913 917 927 953 961 987 996 1014 1021 1024 1044 1051 1173 1200 1213 1226 1311 1313 1325 1351 1358 1358 1372 1381 1391 1397 1419 1428 1456 1471 1478 2780 2899 2937 2954 2955 2975 3006 3037 3070 3115 3122 3124 3134 3161 3429"}}, "notes": ["Whatever has over nine atoms other than H is in a wider cell than the rest. Each energy is taken against its own cell's clean slab."], "doubts": ["Some of these results are doubtful; see the notes after them."], "notes_on_the_results": {"doubts": ["Hf(MeCp)2(NH)* has a ring that lies on the slab, and holds its Hf by only one carbon, so it's well on the way to splitting."]}, "run_times": ["a search for a fragment's poses with the learned potential PET-MAD (149 atoms): 1,401 s on 16 vCPUs (Intel Xeon).", "a search for a step's saddles with the learned potential PET-MAD, 2 runs (150 atoms): 5,322 to 6,287 s each on 16 vCPUs (AMD EPYC, Intel Xeon).", "rev-vdW-DF2 search for a saddle and its ends in our DFT code, with the learned potential PET-MAD choosing the steps, 2 runs (150 atoms): 23,826 to 30,097 s each on 16 vCPUs (Intel Xeon).", "rev-vdW-DF2 relaxation of a slab in our DFT code (120 atoms): 125 s on 16 vCPUs (AMD EPYC).", "a run of our DFT code that needed more memory, 2 runs (120 to 150 atoms): 227 to 345 s each on 16 vCPUs (AMD EPYC).", "rev-vdW-DF2 single point on a slab in our DFT code, with a search for lower electronic states, 2 runs (120 to 150 atoms): 606 to 1,102 s each on 32 vCPUs (AMD EPYC, Intel Xeon).", "r²SCAN+rVV10 single point on a slab in our DFT code, with a search for lower electronic states, 2 runs (120 to 150 atoms): 445 to 994 s each on 16 vCPUs (AMD EPYC, Intel Xeon).", "optB88-vdW single point on a slab in our DFT code, with a search for lower electronic states, 2 runs (120 to 150 atoms): 227 to 323 s each on 16 vCPUs (AMD EPYC, Intel Xeon).", "RPBE single point on a slab in our DFT code, with a search for lower electronic states, 2 runs (120 to 150 atoms): 226 to 490 s each on 16 vCPUs (Intel Xeon).", "rev-vdW-DF2 single point on a slab in our DFT code, with a search for lower electronic states (120 atoms): 122 s on 16 vCPUs (AMD EPYC).", "searches for saddles and their ends with a learned potential, and not DFT (150 atoms): 40 s on one shared H100.", "rev-vdW-DF2 relaxation of a held top in our DFT code, with the learned potential PET-MAD choosing the steps, 2 runs (150 atoms): 226 to 450 s each on 16 vCPUs (Intel Xeon).", "rev-vdW-DF2 force constants of an adsorbate by finite differences in our DFT code, 5 runs (150 atoms): 1,742 to 3,377 s each on 16 vCPUs (AMD EPYC, Intel Xeon)."]}